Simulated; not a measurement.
{"formula": "Ba4GdTc3O12", "space_group": "C2/m", "property": "relaxed structure and formation energy", "method": {"name": "r²SCAN", "program": "dft", "known_error": "On oxides and halides in our tests, it missed measured formation enthalpies by 0.07 eV per atom and volumes by 1% on average. Its competing phases and elements may have used any of our builds. Put on one zero, their energies agreed within 0.13 meV per atom in nine of ten, but about one magnetic run in fifty ended in another state."}, "notes": ["A learned potential took the relaxation's first steps, and DFT finished it. No distortion of lower symmetry was looked for, except any that an order of spins or orbitals brings, so the crystal may be unstable against one.", "The hull is built from a list of measured and predicted phases of these elements, in the same method. Most of those were relaxed by a learned potential and then loosely by DFT, which in a few left the potential's cell as it was.", "In our tests the cohesive energies of 22 transition metals missed by 0.4 eV per atom on average, and a compound carries its elements' errors in proportion.", "The density takes Tc's mass number as 98.", "The states at the Fermi level are averaged over about 0.1 eV.", "A label such as Ba1 counts that element's sites, in the structure's order.", "The formation energy is relative to bcc Ba, ferromagnetic hcp Gd, hcp Tc and O₂ molecules.", "Technetium has no stable isotope, so this crystal is radioactive.", "Without a U, r²SCAN can turn an insulating oxide or halide with moments into a metal.", "r²SCAN can give a metal moments that are too large, or that the real one lacks, and can choose the wrong order."], "caution": "Some of these results are doubtful; see the notes after them.", "values": {"formation_energy_eV_per_atom": -2.606, "energy_above_hull_meV_per_atom": 24, "cohesive_energy_eV_per_atom": 5.86, "band_gap_eV": 0.0, "states_at_fermi_level_per_eV_per_atom": 0.2, "unenhanced_sommerfeld_coefficient_mJ_per_K2_per_mol_of_atoms": 0.48, "density_g_per_cm3": 6.62, "volume_Å3_per_atom": 14.95, "magnetic_order": "antiferromagnetic", "kind_of_order_is_decided_in_this_method": false, "net_moment_μB_per_formula_unit": 0.0, "dimensions_of_bonding": 3, "is_polar": false, "nearest_neighbours_Å": {"Tc–O": 1.9, "Gd–O": 2.24, "Ba–O": 2.71}, "neighbours": {"Ba1 and Ba2": "12 O at 2.71 to 3.42 Å", "Gd": "6 O (2 at 2.24 and 4 at 2.25 Å) [GdO₆ octahedron]", "Tc1": "6 O at 2.02 Å and 2 Tc at 2.56 Å [TcO₆ octahedron, angles 86 to 94°]", "Tc2": "6 O at 1.90 to 2.10 Å and 1 Tc at 2.56 Å [TcO₆ octahedron, uneven bonds, angles 83 to 94°]", "O1": "1 Tc at 1.94 Å, 1 Gd at 2.24 Å and 4 Ba (1 at 2.88, 2 at 2.96 and 1 at 3.42 Å)", "O2 and O4": "2 Tc at 2.02 to 2.10 Å (77 to 78° apart) and 4 Ba at 2.71 to 3.04 Å", "O3": "1 Tc at 1.90 Å, 1 Gd at 2.25 Å and 4 Ba at 2.88 to 3.29 Å"}, "shortest_distances_of_other_pairs_Å": {"Ba–Tc": 3.51, "Ba–Gd": 3.75, "Ba–Ba": 3.96}, "lowest_mixture_of_other_formulas": [{"formula": "BaTcO3", "space_group": "P6_3/mmc", "share_of_atoms": 0.5, "formation_energy_eV_per_atom": -2.416, "structure_is_from": "the Materials Project"}, {"formula": "Ba2GdTcO6", "space_group": "I4/m", "share_of_atoms": 0.5, "formation_energy_eV_per_atom": -2.843, "structure_is_by_analogy": true}], "energy_above_that_mixture_meV_per_atom": 24}, "structure": {"cell": {"a": 10.338, "b": 5.925, "c": 10.248, "beta": 107.74}, "sites": [["Ba", "4i", 0.1327, 0, 0.3958], ["Ba", "4i", 0.2852, 0, 0.8458], ["Gd", "2a", 0, 0, 0], ["Tc", "2d", 0, 0.5, 0.5], ["Tc", "4i", 0.4042, 0, 0.2381], ["O", "4i", 0.2098, 0, 0.1488], ["O", "4i", 0.3933, 0, 0.6359], ["O", "8j", 0.0622, 0.2664, 0.8746], ["O", "8j", 0.1225, 0.2678, 0.6218]], "relaxed_in": "r²SCAN", "before_relaxation": {"source": "a guess, made by putting other elements into another crystal's structure, and relaxing or resizing it with learned potentials", "space_group": "R-3m", "cell": {"a": 5.954, "c": 29.183}, "sites": [["Ba", "6c", 0, 0, 0.1321], ["Ba", "6c", 0, 0, 0.2808], ["Gd", "3a", 0, 0, 0], ["Tc", "3b", 0, 0, 0.5], ["Tc", "6c", 0, 0, 0.4129], ["O", "18h", 0.1562, 0.8438, 0.4587], ["O", "18h", 0.1575, 0.8425, 0.6216]]}}, "notes_on_the_results": {"notes": ["The crystal's relaxation began in space group R-3m with 20 atoms in the primitive cell, and didn't keep that symmetry.", "Through its 12 O, Ba1 shares faces with 7 Ba, 1 Gd and 6 Tc, and corners with 9 Ba and 3 Tc. Through its 12 O, Ba2 shares faces with 7 Ba, 3 Gd and 4 Tc, and corners with 9 Ba and 3 Tc. Through its 6 O, Gd shares faces with 8 Ba, and corners with 6 Tc. Through its 6 O, Tc1 shares faces with 6 Ba and 2 Tc, and corners with 6 Ba. Through its 6 O, Tc2 shares faces with 7 Ba and 1 Tc, and corners with 3 Ba and 3 Gd.", "No other structure of this formula was found to lie lower.", "The magnetic order is undecided, since the lowest states are too close to rank with confidence.", "The magnetic order is in doubt, since the runs that ranked the orders may have filled the orbitals differently.", "Its Fermi level lies about 0.3 eV below a gap of about 0.7 eV, with 2 holes between them for every 40 atoms."]}, "run_times": {"relaxation_and_ground_state": ["The learned potential PET-OMat, first guess at the structure, which DFT may not use (20 atoms): 8 s on 4 vCPUs (AMD EPYC).", "r²SCAN single point, 8 runs (20 atoms, spin-polarised): from 15 s to 25 s (both of those: 64 k-points, light settings) on 4 vCPUs (Intel Xeon), summing to 2.6 min.", "r²SCAN single point, 15 runs (spin-polarised): from 9 s (40 atoms, 49 k-points, light settings) to 52 s (40 atoms, 196 k-points) on 16 vCPUs (AMD EPYC), summing to 5.3 min.", "r²SCAN relaxation, 5 runs (spin-polarised): from 22 s (20 atoms, 196 k-points, 6 steps) to 77 s (40 atoms, 80 k-points, 9 steps) on 16 vCPUs (AMD EPYC), summing to 4.5 min.", "r²SCAN single point with band energies (40 atoms, 196 k-points, bands at 128 k-points, spin-polarised): 96 s on 16 vCPUs (AMD EPYC).", "Together these used 3.2 vCPU-hours."]}}